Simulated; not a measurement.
{"formula": "Mo2N", "space_group": "I4_1/amd", "property": "relaxed structure and ground state", "method": {"name": "revPBE", "program": "dft", "in_general": "The crystal is relaxed with density functional theory in a plane-wave PAW code, using revPBE, a GGA functional, with spin. DFT starts from a learned potential's guess (PET-MAD or PET-OMat) where that lies near the starting structure, and from the starting structure too where the guess goes far. A few collinear magnetic orders are tried wherever a moment survives, and the relaxation keeps the starting symmetry unless such an order lowers it. All this is at 0 K, for perfectly ordered crystals, without zero-point energy, spin–orbit coupling, a Hubbard U or long-range dispersion forces."}, "values": {"volume_Å3_per_atom": 12.22, "density_g_per_cm3": 9.32, "formation_energy_eV_per_atom": -0.166, "band_gap_eV": 0.0, "magnetic_order": "none"}, "structure": {"origin_choice": 2, "cell": {"a": 4.266, "c": 8.061}, "sites": [["Mo", "8e", 0, 0.25, 0.1355], ["N", "4a", 0, 0.75, 0.125]], "relaxed_in": "revPBE", "starting_structure": "a measured one from the Crystallography Open Database", "before_relaxation": {"space_group": "I4_1/amd", "origin_choice": 2, "cell": {"a": 4.2, "c": 8}, "sites": [["Mo", "8e", 0, 0.25, 0.133], ["N", "4a", 0, 0.75, 0.125]]}}, "measured": ["Measured at an unlisted temperature: a = 4.200 Å and c = 8.000 Å (Monatshefte für Chemie 101, 127, 1970; COD 1541975). The relaxed volume is 4.0% larger. In the measured cell, the relaxed fractional coordinates put every atom within 0.02 Å of its measured place."], "notes_on_the_results": {"notes": ["Relaxed Mo₂N: space group I4_1/amd, 6 atoms in the primitive cell, 12.22 Å³ per atom, 9.32 g/cm³", "Neighbours: Mo has 3 N (1 at 2.10 and 2 at 2.13 Å) and 12 Mo at 2.82 to 3.05 Å. N has 6 Mo (2 at 2.10 and 4 at 2.13 Å) [NMo₆ octahedron].", "Formation energy: −0.166 eV per atom, from bcc Mo (space group Im-3m) and N₂ molecules.", "Magnetism: no moments. No lower state came from starting with parallel or opposed spins.", "Band gap (revPBE): none, so it is a metal. The density of states at the Fermi level, averaged over about 0.1 eV, is 0.79 per eV per atom."]}, "run_times": {"this_calculation": ["revPBE single point, 11 runs: from 3 s (6 atoms, 128 k-points, spin-polarised) to 7 s (12 atoms, 216 k-points, spin-polarised, light settings) on 4 vCPUs (AMD EPYC), summing to 53 s.", "revPBE relaxation, 2 runs (6 atoms): 5 s (600 k-points, 7 steps) and 7 s (1,152 k-points, 6 steps) on 4 vCPUs (AMD EPYC).", "revPBE single point with band energies (6 atoms, 600 k-points, bands at 278 k-points): 6 s on 4 vCPUs (AMD EPYC).", "Together these used 4.7 vCPU-minutes."]}}